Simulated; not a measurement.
{"formula": "AgZr2(PO4)3", "space_group": "R-3c", "property": "Bader charges", "method": {"name": "r²SCAN, with Bader's analysis of the density", "program": "our DFT code", "known_error": "In our tests on over 100 crystals, our DFT code's and VASP's mean charges of an element differed by 0.01 e in the median, and by about 0.3 e at most, in perchlorates, where our DFT code's match a calculation with all the electrons."}, "notes": ["A Bader charge is not an oxidation state: in a salt it's usually smaller, and in an alloy it also counts how the atoms share the space.", "Our own script averages the atoms' charges, and gives any maximum of the density on a bond between two like atoms of a non-metal or metalloid to those atoms.", "The remaining notes are on the crystal's structure and ground state.", "r²SCAN puts Cu's and Ag's filled d levels too high, so such a compound's gap is typically 0.8 to 1.5 eV too narrow, and can close."], "structure": {"cell": {"a": 8.877, "c": 22.802}, "sites": [["Ag", "6b", 0, 0, 0], ["Zr", "12c", 0, 0, 0.1449], ["P", "18e", 0.2896, 0, 0.25], ["O", "36f", 0.0156, 0.1992, 0.1951], ["O", "36f", 0.0248, 0.1957, 0.9127]], "relaxed_in": "r²SCAN", "starting_structure": "a calculated one from the Materials Cloud three-dimensional crystals database, as copied in the data set Massive Atomic Diversity"}, "values": {"mean_charges_e": {"Ag": 0.77, "Zr": 2.82, "P": 3.92, "O": -1.51}, "mean_basin_volumes_Å3": {"Ag": 22.7, "Zr": 10.0, "P": 2.8, "O": 16.7}}, "ground_state": {"method": "r²SCAN", "program": "our DFT code", "energy_above_hull_meV_per_atom": 0, "magnetic_order": "none"}, "notes_on_the_results": {"notes": ["The basins leave out 3% of the cell, where the density is under 0.001 electrons per bohr³."]}, "run_times": {"this_property": ["Our DFT code, r²SCAN single point with Bader charges (36 atoms, 108 k-points): 38 s on 16 vCPUs (Intel Xeon)."]}}